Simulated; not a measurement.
{"series": "Ions by the loss of SiMe3 from MMe3(SiMe3), in the gas", "what_changes": "the central atom, M", "about": "These values are gathered from the members' own records, and the series may have further members that aren't given here. A pair of members is compared in the methods that have both. The methods disagree on it if two put it in opposite orders, each by more than any stated margin, and it's otherwise too close to tell if one is within that margin. Signs are counted likewise. A percentage is null where the mean size is within the margin. Agreement between methods doesn't show that they're right.", "quantities": [{"quantity": "the threshold at 0 K of dissociative ionisation, in eV", "methods_and_checks": ["A threshold is the least energy that an electron has to bring for the parts at rest, with no barrier or resonance calculated, and a negative one means that the step gives out energy. Single points in PySCF, in a triple-zeta basis with diffuse functions (quadruple zeta for CCSD(T)), on ωB97X-D3(BJ) structures, with a shared spin–orbit shift and, unless the value is vertical, zero-point energy. A member may never have been made. Each ion has the lowest form that any start reached. Other isomers weren't searched for, and may lie lower. The check that follows covers only the members that are marked as within it. On 16 measured thresholds of dissociative ionisation (of halomethanes, three hydrides and three carbonyls), ωB97M-V is off by a mean of 0.25 eV (2.1%), which passes the limit of 3% that was set beforehand, as do its trends."], "members": [{"member": "e⁻ + Si2Me6 → SiMe3⁺ + SiMe3 + 2 e⁻", "ωB97M-V": 9.54, "PBE0-D3(BJ)": 9.52, "r²SCAN-D4": 9.42, "B2GP-PLYP-D3(BJ)": 9.54, "CCSD(T)": 9.7}, {"member": "e⁻ + GeMe3(SiMe3) → GeMe3⁺ + SiMe3 + 2 e⁻", "ωB97M-V": 9.51, "PBE0-D3(BJ)": 9.42, "r²SCAN-D4": 9.39, "B2GP-PLYP-D3(BJ)": 9.53}, {"member": "e⁻ + SnMe3(SiMe3) → SnMe3⁺ + SiMe3 + 2 e⁻", "ωB97M-V": 9.28, "PBE0-D3(BJ)": 9.16, "r²SCAN-D4": 9.1, "B2GP-PLYP-D3(BJ)": 9.27}], "agreement": {"margin": 0.05, "all methods": {"on_each_member's_sign": {"agree": 3, "disagree": 0}, "on_each_pair's_order": {"agree": 2, "disagree": 0, "too_close_to_tell": 1}}, "PBE0-D3(BJ) against ωB97M-V": {"on_each_member's_sign": {"agree": 3, "disagree": 0}, "on_each_pair's_order": {"agree": 2, "disagree": 0, "too_close_to_tell": 1}, "mean_difference": -0.0767, "mean_absolute_difference_as_percent_of_the_mean_size": 0.8, "mean_absolute_difference_in_changes_between_members_as_percent_of_their_mean_size": 38.5}, "r²SCAN-D4 against ωB97M-V": {"on_each_member's_sign": {"agree": 3, "disagree": 0}, "on_each_pair's_order": {"agree": 2, "disagree": 0, "too_close_to_tell": 1}, "mean_difference": -0.14, "mean_absolute_difference_as_percent_of_the_mean_size": 1.5, "mean_absolute_difference_in_changes_between_members_as_percent_of_their_mean_size": 23.1}, "B2GP-PLYP-D3(BJ) against ωB97M-V": {"on_each_member's_sign": {"agree": 3, "disagree": 0}, "on_each_pair's_order": {"agree": 2, "disagree": 0, "too_close_to_tell": 1}, "mean_difference": 0.00333, "mean_absolute_difference_as_percent_of_the_mean_size": 0.1, "mean_absolute_difference_in_changes_between_members_as_percent_of_their_mean_size": 11.5}}}, {"quantity": "the threshold at 0 K of dissociative attachment, with the electron on what remains, in eV", "methods_and_checks": ["A threshold is the least energy that an electron has to bring for the parts at rest, with no barrier or resonance calculated, and a negative one means that the step gives out energy. Single points in PySCF, in a triple-zeta basis with diffuse functions (quadruple zeta for CCSD(T)), on ωB97X-D3(BJ) structures, with a shared spin–orbit shift and, unless the value is vertical, zero-point energy. A member may never have been made. Each ion has the lowest form that any start reached. Other isomers weren't searched for, and may lie lower. Thresholds of attachment aren't checked against measurements."], "members": [{"member": "e⁻ + Si2Me6 → SiMe3⁻ + SiMe3", "ωB97M-V": 2.57, "PBE0-D3(BJ)": 2.57, "r²SCAN-D4": 2.45, "B2GP-PLYP-D3(BJ)": 2.61, "CCSD(T)": 2.53}, {"member": "e⁻ + GeMe3(SiMe3) → GeMe3⁻ + SiMe3", "ωB97M-V": 2.06, "PBE0-D3(BJ)": 2.06, "r²SCAN-D4": 1.89, "B2GP-PLYP-D3(BJ)": 2.12}, {"member": "e⁻ + SnMe3(SiMe3) → SnMe3⁻ + SiMe3", "ωB97M-V": 1.42, "PBE0-D3(BJ)": 1.39, "r²SCAN-D4": 1.19, "B2GP-PLYP-D3(BJ)": 1.42}], "agreement": {"margin": 0.05, "all methods": {"on_each_member's_sign": {"agree": 3, "disagree": 0}, "on_each_pair's_order": {"agree": 3, "disagree": 0}}, "PBE0-D3(BJ) against ωB97M-V": {"on_each_member's_sign": {"agree": 3, "disagree": 0}, "on_each_pair's_order": {"agree": 3, "disagree": 0}, "mean_difference": -0.01, "mean_absolute_difference_as_percent_of_the_mean_size": 0.5, "mean_absolute_difference_in_changes_between_members_as_percent_of_their_mean_size": 2.6}, "r²SCAN-D4 against ωB97M-V": {"on_each_member's_sign": {"agree": 3, "disagree": 0}, "on_each_pair's_order": {"agree": 3, "disagree": 0}, "mean_difference": -0.173, "mean_absolute_difference_as_percent_of_the_mean_size": 8.6, "mean_absolute_difference_in_changes_between_members_as_percent_of_their_mean_size": 9.6}, "B2GP-PLYP-D3(BJ) against ωB97M-V": {"on_each_member's_sign": {"agree": 3, "disagree": 0}, "on_each_pair's_order": {"agree": 3, "disagree": 0}, "mean_difference": 0.0333, "mean_absolute_difference_as_percent_of_the_mean_size": 1.7, "mean_absolute_difference_in_changes_between_members_as_percent_of_their_mean_size": 5.2}}}, {"quantity": "the threshold at 0 K of dissociative attachment, with the electron on what is lost, in eV", "methods_and_checks": ["A threshold is the least energy that an electron has to bring for the parts at rest, with no barrier or resonance calculated, and a negative one means that the step gives out energy. Single points in PySCF, in a triple-zeta basis with diffuse functions (quadruple zeta for CCSD(T)), on ωB97X-D3(BJ) structures, with a shared spin–orbit shift and, unless the value is vertical, zero-point energy. A member may never have been made. Each ion has the lowest form that any start reached. Other isomers weren't searched for, and may lie lower. Thresholds of attachment aren't checked against measurements."], "members": [{"member": "e⁻ + GeMe3(SiMe3) → GeMe3 + SiMe3⁻", "ωB97M-V": 2.36, "PBE0-D3(BJ)": 2.44, "r²SCAN-D4": 2.34, "B2GP-PLYP-D3(BJ)": 2.5}, {"member": "e⁻ + SnMe3(SiMe3) → SnMe3 + SiMe3⁻", "ωB97M-V": 2.06, "PBE0-D3(BJ)": 2.15, "r²SCAN-D4": 2.01, "B2GP-PLYP-D3(BJ)": 2.21}], "agreement": {"margin": 0.05, "all methods": {"on_each_member's_sign": {"agree": 2, "disagree": 0}, "on_each_pair's_order": {"agree": 1, "disagree": 0}}, "PBE0-D3(BJ) against ωB97M-V": {"on_each_member's_sign": {"agree": 2, "disagree": 0}, "on_each_pair's_order": {"agree": 1, "disagree": 0}, "mean_difference": 0.085, "mean_absolute_difference_as_percent_of_the_mean_size": 3.8, "mean_absolute_difference_in_changes_between_members_as_percent_of_their_mean_size": 3.3}, "r²SCAN-D4 against ωB97M-V": {"on_each_member's_sign": {"agree": 2, "disagree": 0}, "on_each_pair's_order": {"agree": 1, "disagree": 0}, "mean_difference": -0.035, "mean_absolute_difference_as_percent_of_the_mean_size": 1.6, "mean_absolute_difference_in_changes_between_members_as_percent_of_their_mean_size": 10.0}, "B2GP-PLYP-D3(BJ) against ωB97M-V": {"on_each_member's_sign": {"agree": 2, "disagree": 0}, "on_each_pair's_order": {"agree": 1, "disagree": 0}, "mean_difference": 0.145, "mean_absolute_difference_as_percent_of_the_mean_size": 6.6, "mean_absolute_difference_in_changes_between_members_as_percent_of_their_mean_size": 3.3}}}]}